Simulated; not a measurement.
{"material": "amorphous SiO₂/largely crystalline HfO₂ with an oxide layer of 50% Dy and 50% La", "family": "dipole layers between amorphous silica and largely crystalline hafnia", "design": {"dopant": "La", "codopant": "Dy", "share": 50}, "added_cations_1e14_per_cm2": {"Dy": 3.63, "La": 3.63}, "method": "Learned potentials made this structure. NEP89 quenched the two films, and PET-MAD relaxed them, and then, with every mass set to 25 u, melted the middle of the stack at 5000 K, held it at 3200 K for 4.5 ps, cooled it to 1400 K in 9 ps and then to 100 K, and relaxed it. r²SCAN in our DFT code at 500 eV (PAW, Γ point, dipole correction) then relaxed it for up to 12 steps, towards 0.12 eV/Å. Atoms tagged 0 stayed where the potentials put them, and those tagged 2 moved as one body. The undoped stacks' and crystalline oxides' values were calculated beforehand in our DFT code, with the same PAW files. A threshold shift is the vacuum step of a blank, which is the same stack with a layer of HfO₂, less this stack's. The learned potential is poor for open 4f shells, so it melted Y in place of Dy, and only the DFT relaxation tells the two apart. There Dy is trivalent, with its 4f electrons held in the core, so their levels are left out of the gap.", "check_against_measurements": "This method missed its check: for six elements, differences between mean shifts were 0.32 V off, where 0.25 was allowed and predicting no change gives 0.44. That supports a large change's direction, and not its size. The other quantities are unchecked. Measured with Dy alone, in other stacks: about −0.25 V from a 1 nm cap, of which an unknown share reached the interface (Van Elshocht et al., Journal of Vacuum Science and Technology B 27, 209, 2009).", "limits": "There is no silicon channel, gate metal or fixed charge, and the layer was put at the interface by hand. The potentials have no explicit long-range electrostatics. PET-MAD's energies favour large dipoles more than r²SCAN's do, so it probably exaggerates differences between layers. The slab's free faces can set its gap. The melt's height is fixed by an assumed volume for each oxide, which the added thickness mostly repeats.", "note": "This is one small glass. Its step scatters from glass to glass by 0.6 to 1.2 V, depending on the layer, so only the mean of many is a prediction. A state's shares are as our DFT code divides it among the atoms, and another division would give other shares.", "caution": "Some of these results are doubtful; see the notes after them.", "zero_of_the_shifts": "The blank only adds HfO₂ to HfO₂, which should shift nothing, yet its vacuum step lies 0.26 ± 0.05 V from that of the stack with no layer, for an unknown cause. So the zero of these shifts is unsure by about that much, and those from the blank were mostly more negative than the measured ones.", "threshold_shift_of_all_cells_V": {"mean": -0.479, "standard_error": 0.073, "cells": 128, "mean_from_the_stack_with_no_layer": -0.215}, "r2SCAN": {"vacuum_step_hafnia_less_silica_eV": -1.015, "slab_gap_eV": 4.464, "highest_filled_state_shares": {"O": 0.91, "Si": 0.01, "Hf": 0.02, "Dy": 0.01, "La": 0.06}, "lowest_empty_state_shares": {"O": 0.42, "Si": 0.01, "Hf": 0.56, "Dy": 0.01, "La": 0.01}, "threshold_shift_V": -0.13, "largest_force_left_eV_per_angstrom": 0.619, "dopants": {"Dy": {"effective_coordination_number": 5.57, "oxygen_bond_angstrom": 2.275, "share_of_its_oxygens_on_Si": 0.48, "share_of_its_oxygens_on_Hf": 0.52}, "La": {"effective_coordination_number": 4.81, "oxygen_bond_angstrom": 2.402, "share_of_its_oxygens_on_Si": 0.56, "share_of_its_oxygens_on_Hf": 0.44}}, "Si_O_Si_bridges": 41, "oxygens_on_one_Si": 15, "O_O_bonds": 0}, "structure_from_the_learned_potentials": {"cell_angstrom": [10.5, 10.5, 29.0], "elements": "O O O O O O O O O Si O O Si Si O Si Si Si O O O O O O O Si O O O O O Si O O O O O O O O O O Si Si Si O Si O O O Si O O O Si Si O O Si Si Si O Si O Si Si O O Si O Si Si O Hf O O Hf Hf Hf O O Hf Hf O O O O Hf O O O O Hf Hf Hf Hf Hf O O O O Hf Hf O O O Hf O Hf O O O Hf Hf O O Hf O O Hf O Hf O O O Hf Hf O O O O O O Hf O O O O O O O O O O O O O Dy O La O Dy Dy La O O O O O La La Dy O O", "tags": "01101110110101000101001000100111001000011100110111111101000100000100111121112212122111121122111111222112222212221121222222121221111122122212111111111111111111111111", "positions_angstrom": [[2.528, 2.356, 7.717], [2.574, 7.927, 10.957], [0.736, 1.624, 9.784], [9.384, 2.866, 5.444], [10.076, 5.104, 12.298], [8.219, 6.8, 11.511], [8.641, 8.167, 17.988], [5.701, 1.542, 8.102], [3.91, 2.674, 10.062], [2.472, 8.557, 9.481], [9.777, 0.232, 5.714], [2.452, 9.242, 14.275], [1.121, 2.605, 8.491], [3.423, 3.541, 11.399], [4.651, 5.591, 5.174], [5.046, 5.304, 8.328], [5.757, 1.38, 6.489], [0.027, 0.051, 9.337], [10.267, 6.33, 7.529], [1.841, 3.972, 11.54], [6.161, 8.542, 7.832], [0.676, 4.146, 8.334], [3.903, 4.395, 16.528], [8.3, 8.687, 6.162], [2.06, 7.514, 8.315], [2.782, 2.344, 6.098], [3.601, 2.388, 12.534], [6.246, 7.569, 5.389], [6.214, 5.723, 7.296], [9.717, 10.21, 10.681], [1.43, 9.77, 9.279], [3.234, 0.025, 14.81], [2.756, 3.814, 5.41], [6.211, 10.37, 6.015], [6.518, 2.048, 10.525], [10.495, 1.789, 7.649], [9.468, 9.701, 8.168], [2.093, 6.323, 6.005], [4.251, 1.66, 5.876], [3.946, 9.112, 9.044], [8.651, 1.865, 12.253], [6.006, 8.54, 10.594], [6.706, 8.83, 6.335], [8.045, 3.649, 6.03], [4.797, 2.062, 13.552], [7.647, 4.22, 11.658], [3.29, 5.213, 5.993], [2.24, 1.242, 15.075], [4.299, 4.853, 11.665], [4.86, 6.629, 9.271], [5.682, 0.324, 16.479], [5.736, 4.058, 9.056], [4.467, 3.047, 14.799], [4.564, 0.49, 13.917], [1.117, 7.121, 7.044], [8.793, 5.338, 11.329], [1.428, 1.684, 5.449], [7.371, 4.934, 5.202], [9.78, 4.975, 8.296], [0.912, 4.401, 12.864], [6.162, 5.963, 5.691], [6.855, 2.518, 6.054], [9.676, 9.382, 6.597], [8.59, 4.231, 7.47], [10.389, 1.69, 6.018], [5.304, 8.241, 9.172], [3.717, 4.89, 7.523], [0.492, 8.458, 6.352], [5.262, 3.357, 16.268], [9.266, 5.184, 9.782], [5.424, 2.518, 9.409], [7.33, 2.638, 11.826], [3.618, 9.095, 23.826], [3.526, 4.285, 18.549], [8.708, 2.964, 17.963], [5.273, 3.032, 18.0], [1.869, 2.695, 23.396], [1.869, 7.944, 23.393], [0.081, 4.236, 18.304], [7.12, 6.654, 23.762], [3.62, 2.785, 19.951], [3.618, 5.28, 22.295], [5.369, 7.943, 23.394], [0.197, 8.02, 19.601], [5.411, 8.301, 18.082], [7.066, 2.811, 19.892], [7.142, 5.533, 20.16], [0.122, 0.03, 22.295], [1.818, 5.52, 18.154], [3.599, 5.564, 20.157], [0.116, 3.845, 23.819], [5.368, 9.41, 22.006], [1.821, 1.593, 19.642], [5.345, 1.694, 19.753], [5.371, 6.973, 19.751], [7.216, 9.444, 18.543], [7.136, 4.295, 18.504], [7.132, 8.046, 20.021], [0.12, 6.656, 23.762], [3.62, 1.405, 23.768], [1.869, 4.159, 22.004], [3.594, 9.472, 18.392], [8.67, 9.094, 15.112], [8.871, 9.414, 22.002], [1.871, 1.432, 21.814], [8.872, 6.685, 21.808], [8.869, 2.693, 23.389], [0.12, 9.097, 23.82], [8.893, 1.6, 19.647], [7.116, 3.843, 23.815], [5.366, 1.431, 21.808], [7.12, 1.404, 23.759], [8.907, 6.904, 19.65], [1.842, 6.885, 19.652], [5.369, 6.682, 21.81], [4.06, 7.022, 14.593], [5.367, 2.694, 23.389], [8.868, 4.162, 22.001], [8.874, 1.434, 21.806], [0.118, 5.279, 22.294], [1.871, 6.681, 21.81], [7.119, 0.027, 22.293], [0.12, 0.341, 20.129], [3.619, 3.846, 23.821], [2.257, 8.143, 17.556], [7.118, 5.279, 22.294], [3.619, 0.028, 22.299], [0.121, 5.538, 20.123], [5.462, 0.36, 18.129], [8.897, 9.367, 13.182], [5.425, 5.605, 18.288], [3.704, 0.245, 20.096], [1.872, 9.408, 22.002], [8.87, 7.946, 23.39], [8.787, 0.263, 18.158], [3.619, 6.654, 23.766], [0.119, 1.404, 23.765], [5.366, 4.16, 21.999], [3.552, 8.069, 19.858], [7.119, 9.095, 23.819], [7.087, 0.278, 20.152], [0.096, 2.801, 19.731], [10.449, 8.514, 15.802], [7.521, 7.508, 14.923], [6.102, 1.798, 16.011], [0.524, 3.036, 13.685], [9.31, 0.699, 15.056], [2.041, 3.369, 15.481], [1.978, 0.222, 18.167], [8.74, 2.77, 15.507], [8.834, 5.466, 18.208], [0.133, 9.422, 17.931], [8.1, 8.842, 11.273], [5.799, 6.794, 16.027], [6.292, 2.416, 13.085], [0.08, 3.934, 16.301], [1.704, 5.333, 13.971], [6.889, 9.782, 16.288], [1.966, 2.997, 18.007], [10.455, 0.737, 12.915], [4.215, 7.013, 12.195], [1.957, 7.422, 15.345], [6.627, 4.297, 16.236], [4.17, 10.166, 16.199]]}, "structure_after_r2SCAN": {"cell_angstrom": [10.5, 10.5, 29.0], "elements": "O O O O O O O O O Si O O Si Si O Si Si Si O O O O O O O Si O O O O O Si O O O O O O O O O O Si Si Si O Si O O O Si O O O Si Si O O Si Si Si O Si O Si Si O O Si O Si Si O Hf O O Hf Hf Hf O O Hf Hf O O O O Hf O O O O Hf Hf Hf Hf Hf O O O O Hf Hf O O O Hf O Hf O O O Hf Hf O O Hf O O Hf O Hf O O O Hf Hf O O O O O O Hf O O O O O O O O O O O O O Dy O La O Dy Dy La O O O O O La La Dy O O", "tags": "01101110110101000101001000100111001000011100110111111101000100000100111121112212122111121122111111222112222212221121222222121221111122122212111111111111111111111111", "positions_angstrom": [[2.528, 2.356, 7.717], [2.412, 8.121, 10.884], [0.712, 1.647, 9.787], [9.384, 2.866, 5.444], [10.088, 5.038, 12.254], [8.18, 6.711, 11.409], [8.823, 7.819, 17.495], [5.701, 1.542, 8.102], [4.045, 2.548, 10.186], [2.443, 8.662, 9.382], [9.777, 0.232, 5.714], [2.677, 8.692, 13.84], [1.121, 2.605, 8.491], [3.424, 3.59, 11.329], [4.651, 5.591, 5.174], [5.046, 5.304, 8.328], [5.757, 1.38, 6.489], [0.046, 0.089, 9.262], [10.267, 6.33, 7.529], [1.823, 3.957, 11.272], [6.161, 8.542, 7.832], [0.676, 4.146, 8.334], [4.179, 4.054, 16.025], [8.3, 8.687, 6.162], [2.06, 7.514, 8.315], [2.782, 2.344, 6.098], [3.433, 2.609, 12.653], [6.246, 7.569, 5.389], [6.214, 5.723, 7.296], [9.803, 10.135, 10.613], [1.479, 9.905, 8.999], [3.306, -0.403, 14.269], [2.756, 3.814, 5.41], [6.211, 10.37, 6.015], [6.725, 1.992, 10.392], [10.495, 1.789, 7.649], [9.468, 9.701, 8.168], [2.093, 6.323, 6.005], [4.251, 1.66, 5.876], [3.949, 9.142, 8.982], [8.562, 1.688, 12.452], [5.974, 8.546, 10.571], [6.706, 8.83, 6.335], [8.045, 3.649, 6.03], [4.682, 1.758, 13.257], [7.709, 4.086, 11.706], [3.29, 5.213, 5.993], [2.172, 0.72, 14.456], [4.248, 4.931, 11.502], [4.832, 6.648, 9.241], [5.882, -0.061, 16.007], [5.717, 4.053, 9.068], [4.468, 2.144, 14.821], [4.423, 0.159, 13.144], [1.117, 7.121, 7.044], [8.777, 5.255, 11.316], [1.428, 1.684, 5.449], [7.371, 4.934, 5.202], [9.78, 4.975, 8.296], [0.913, 4.207, 12.647], [6.162, 5.963, 5.691], [6.855, 2.518, 6.054], [9.676, 9.382, 6.597], [8.59, 4.231, 7.47], [10.389, 1.69, 6.018], [5.28, 8.251, 9.146], [3.717, 4.89, 7.523], [0.492, 8.458, 6.352], [5.479, 2.888, 15.905], [9.258, 5.11, 9.777], [5.509, 2.492, 9.421], [7.369, 2.503, 11.807], [3.804, 8.737, 23.356], [3.71, 3.928, 18.047], [8.911, 2.606, 17.586], [5.442, 2.61, 17.568], [2.056, 2.337, 22.926], [2.056, 7.586, 22.924], [0.257, 3.867, 17.844], [7.307, 6.296, 23.292], [3.808, 2.44, 19.483], [3.805, 4.922, 21.825], [5.556, 7.585, 22.924], [0.366, 7.661, 19.145], [5.559, 7.905, 17.644], [7.232, 2.443, 19.463], [7.345, 5.169, 19.704], [0.309, -0.328, 21.825], [2.011, 5.171, 17.626], [3.765, 5.203, 19.662], [0.303, 3.487, 23.349], [5.554, 9.052, 21.536], [2.029, 1.247, 19.171], [5.524, 1.312, 19.293], [5.55, 6.595, 19.293], [7.384, 9.068, 18.091], [7.346, 3.916, 18.084], [7.32, 7.673, 19.553], [0.306, 6.298, 23.292], [3.807, 1.047, 23.298], [2.056, 3.801, 21.534], [3.791, 9.096, 17.987], [8.866, 8.62, 14.874], [9.058, 9.056, 21.532], [2.058, 1.074, 21.344], [9.059, 6.327, 21.338], [9.056, 2.335, 22.919], [0.306, 8.739, 23.35], [9.083, 1.234, 19.195], [7.303, 3.485, 23.345], [5.552, 1.073, 21.338], [7.307, 1.046, 23.289], [9.1, 6.549, 19.173], [2.028, 6.531, 19.165], [5.556, 6.324, 21.34], [4.212, 6.671, 14.336], [5.554, 2.336, 22.919], [9.055, 3.804, 21.531], [9.061, 1.076, 21.336], [0.305, 4.921, 21.824], [2.058, 6.323, 21.341], [7.306, -0.331, 21.823], [0.323, -0.027, 19.649], [3.806, 3.488, 23.352], [2.423, 7.765, 17.236], [7.305, 4.921, 21.824], [3.806, -0.33, 21.83], [0.32, 5.183, 19.641], [5.6, -0.039, 17.646], [9.01, 9.06, 12.968], [5.623, 5.193, 17.863], [3.897, -0.114, 19.644], [2.058, 9.05, 21.532], [9.057, 7.588, 22.92], [8.953, -0.115, 17.744], [3.805, 6.296, 23.296], [0.306, 1.046, 23.296], [5.553, 3.802, 21.53], [3.744, 7.722, 19.468], [7.306, 8.737, 23.349], [7.237, -0.091, 19.687], [0.313, 2.428, 19.274], [10.71, 8.096, 15.453], [7.828, 6.992, 14.627], [6.496, 1.379, 15.623], [0.564, 2.763, 13.329], [9.582, 0.26, 14.899], [2.175, 2.931, 15.051], [2.201, -0.128, 17.702], [8.879, 2.377, 15.07], [9.014, 5.114, 17.738], [0.332, 9.114, 17.522], [8.126, 8.74, 11.085], [5.997, 6.312, 15.605], [6.096, 2.341, 12.834], [0.249, 3.539, 15.897], [1.76, 5.011, 13.802], [7.034, 9.324, 15.859], [2.177, 2.626, 17.511], [10.625, 0.391, 12.827], [4.134, 7.138, 12.041], [2.088, 6.934, 15.111], [6.824, 3.857, 15.8], [4.363, 9.9, 15.589]]}, "notes_on_the_results": {"known_limit": "Where our DFT code holds a lanthanide's 4f shell in the core, it uses pslibrary's PAW files with an added f projector. That projector was set by agreement with VASP, so a repeat in VASP isn't wholly independent. "}, "run_times": ["melt and quench of 2 cells with the learned potential PET-MAD, 64 runs (164 atoms): 2,774 to 5,912 s each on 4 vCPUs (AMD EPYC, Intel Xeon).", "r²SCAN relaxation in our DFT code, 128 runs (164 atoms): 111 to 2,070 s each on 16 vCPUs (AMD EPYC, Intel Xeon).", "HSE06 single point in our DFT code, 4 runs (164 atoms): 469 to 1,177 s each on 16 vCPUs (AMD EPYC, Intel Xeon)."]}